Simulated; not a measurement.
{"property": "hyperfine couplings of a paramagnetic defect, as ESR and ENDOR would see them", "host": "α-Al₂O₃", "formula": "Al2O3", "defect": "an interstitial Pt", "symbol": "Pt_i", "charge": -1, "spin_S": "1/2", "method": "Every coupling is calculated by DFT, and not measured, in the plane-wave PAW program VASP 6.6.1 (a patched build), with the tensors as in Szász, Hornos, Marsman and Gali (Phys. Rev. B 88, 075202). Each is under its method's name: the screened hybrid HSE06; DD-PBE0, an unscreened hybrid with a share of 1/ε∞ = 0.322 of exact exchange (with ε∞ from r²SCAN in our DFT code); the meta-GGA r²SCAN; or the GGA PBEsol. With less exact exchange a trapped carrier tends to spread further. The cell has 190 sites, on r²SCAN's lattice from our DFT code, with the Γ point alone, a cutoff of 400 eV and the PAW files Al_GW, O and Pt_pv. The starting structure and the spin came from an earlier search over sites, shapes and spins, in r²SCAN and HSE06 in our DFT code. HSE06 relaxed it at that spin, aiming at forces under 0.05 eV/Å. Each method was then made self-consistent at that one structure and spin, from HSE06's orbitals. The contact term includes VASP's perturbative term for the core's polarisation at O and Pt, which VASP finds with a GGA's potential in every method. It leaves out the frozen core's polarisation at Al. The calculation is scalar-relativistic, with no spin–orbit coupling, and so has no g shift and no orbital term. It has no vibrations either. Nuclear spins, moments and abundances are from EasySpin's table, after Stone (IAEA INDC(NDS)-0658 and 0650).", "lab_check": "For transition-metal guests' own nuclei, the method missed its check against 28 measured couplings: HSE06's median error in a coupling's size was 39%, with 8 within 30%. DD-PBE0's was 39%, r²SCAN's 51% and PBEsol's 48%. Even the 16 d³ and d⁵ ions of V to Fe, which have little orbital moment, were all too small in size in HSE06, by 30 to 57%. The 5 d⁷ and d⁸ ions of Co, Ni and Cu, whose orbital term is left out, were all too large, by 15 to 216%. For nuclei other than transition-metal guests' own, the method passed its check against 73 measured couplings of 45 centres: HSE06's median error in a coupling's size was 7%, with 65 within 30%. DD-PBE0's was 7%, r²SCAN's 10% and PBEsol's 19%. HSE06's median error in 16 measured quadrupole couplings' sizes was 8%, and 58 of 71 centres had the point group of their source's model. Signs weren't checked, and many of the measured values were read from abstracts or from others' tables. Another 8 measured centres have no finished calculation.", "known_error": "In tests in HSE06 on a few centres, the largest coupling of the atom with the most spin changed by up to 7% in a cell twice as large (5 centres, in SiC, AlN, Si₃N₄ and HfO₂), by up to 3% with a higher cutoff and finer grids (9 centres), and by under 1% when relaxed further (10). In the first two of those tests, weaker couplings changed by up to 11% and 6%. All of those were at the Γ point. For five more centres in smaller cells of InGaZnO₄, In₂O₃ and ZnO, three of them at a mean-value point, the higher cutoff and finer grids changed none by over 4%. In narrower gaps the spin reaches further, and the errors are larger: for Se⁺ in Si, in PBEsol, 512 sites on a mesh changed the nearest Si's coupling by about 20%, and a weaker one by over a factor of two. Each PAW file was tested on a few small radicals or free ions, against all-electron X2C in PySCF in the same functional, with the coupling's operator by our own code. Each isotope below has VASP's error in a for the worst test with s-like spin, and for the worst with pure p or d spin, whose a comes from polarisation alone, where there was such a test. Those errors are percentages of the all-electron HSE06 value, and a positive one lies on the side away from zero. With p or d spin, much of r²SCAN's and PBEsol's difference from HSE06 in a is this error in the core's treatment, so b and the atoms' spins compare the functionals more fairly. The field gradients weren't tested in that way. Quadrupole couplings of B, Zn, Ga, Ge and In may be somewhat off. Searching 47 defects again, with three times the random moves, found a state that was over 0.1 eV lower at 5 of their 154 stable charges (3%), all in oxides.", "definitions": "Couplings are for H = S·A·I, with the state's whole spin S, and include the sign of the isotope's magnetic moment. The isotropic part a is the contact term. The axial part b is half of the dipolar principal value of largest size, so an axial tensor has a + 2b along its axis and a − b across it. At g = 2, 28.0 MHz splits a line by 1 mT. Vzz is the electric field gradient's principal value of largest size, and η is |Vxx − Vyy|/|Vzz|. In the methods other than HSE06, b and Vzz are from the principal values whose axes lie nearest to HSE06's. An atom's spin is the net spin, in electrons, of all the space that is nearer to it than to any other atom, so a vacancy's is shared among its neighbours. The parts by angular momentum are those within its PAW sphere, which misses much of a diffuse orbital and can take in some of a neighbour's. Places are in Å from the defect's middle. They and the axes are in the Cartesian frame of the primitive cell below. A small v is a vacancy.", "notes": ["In the search this charge was never the lowest, at any Fermi level in the gap, so it would be seen only out of equilibrium, as after light or irradiation.", "The quadrupole coupling of Al may be somewhat too small, through its PAW file."], "structure_in_HSE06": {"in_words": "One Pt lies between the sites, with 7 O at 2.15 to 2.78 Å and 4 Al at 2.29 to 2.31 Å. Of the host's other atoms, these have drawn apart: O–Al from 1.97 to 2.72 Å and Al–O from 1.97 to 2.78 Å.", "atoms_as_element_x_y_z_spin": ["Pt 0.00 0.00 0.00 0.22", "O 0.42 1.07 1.82 0.15", "O -1.48 0.78 -1.48 0.14", "O 1.70 -0.91 -1.13 0.11", "Al -0.37 2.19 0.56 0.05", "Al -0.50 -0.78 -2.10 0.07", "Al -0.38 -0.72 2.16 0.02", "Al 2.18 0.73 -0.31 0.05", "O -2.13 -0.66 1.24 0.02"]}, "spin_on_all_atoms_by_element": {"HSE06": {"Al": 0.21, "O": 0.57, "Pt": 0.22}, "DD-PBE0": {"Al": 0.22, "O": 0.56, "Pt": 0.22}, "r²SCAN": {"Al": 0.21, "O": 0.57, "Pt": 0.21}, "PBEsol": {"Al": 0.2, "O": 0.58, "Pt": 0.22}}, "isotopes": {"¹⁹⁵Pt": {"I": "1/2", "γ/2π_MHz/T": 9.292, "natural_abundance_percent": 33.832, "tests_on_radicals": {"with pure d spin": {"all_electron_a_in_HSE06_MHz": -1336, "VASP's_error_percent": {"HSE06": -17, "r²SCAN": -28, "PBEsol": 11}}, "VASP's_error_in_b_in_HSE06_percent": 4}}, "²⁷Al": {"I": "5/2", "γ/2π_MHz/T": 11.103, "Q_barn": 0.1466, "natural_abundance_percent": 100.0, "tests_on_radicals": {"with s-like spin": {"all_electron_a_in_HSE06_MHz": 640, "VASP's_error_percent": {"HSE06": -1, "r²SCAN": -5, "PBEsol": 0}}, "with pure p spin": {"all_electron_a_in_HSE06_MHz": -118, "VASP's_error_percent": {"HSE06": 4, "r²SCAN": 11, "PBEsol": -4}}, "VASP's_error_in_b_in_HSE06_percent": 0}}, "¹⁷O": {"I": "5/2", "γ/2π_MHz/T": -5.774, "Q_barn": -0.0256, "natural_abundance_percent": 0.038, "tests_on_radicals": {"with s-like spin": {"all_electron_a_in_HSE06_MHz": -275, "VASP's_error_percent": {"HSE06": 3, "r²SCAN": 15, "PBEsol": 6}}, "with pure p spin": {"all_electron_a_in_HSE06_MHz": -58.8, "VASP's_error_percent": {"HSE06": 5, "r²SCAN": 69, "PBEsol": 19}}, "VASP's_error_in_b_in_HSE06_percent": 2}}}, "about_the_shells": "No symmetry was imposed on the runs. The approximate point group has those of the crystal's operations that keep the nearby atoms within 0.07 Å (0.2 Å in a flexible network, if its bonds match), and the main spins and their couplings within 15%, in HSE06 or on a mesh if one was run. Spins and tensors are averaged over it, since the supercell and its k-point often have less symmetry than the defect. Where they split like nuclei by more than that, the group found is too low. A shell is the nuclei of one element that lie about as far from the defect's middle and whose principal values match within about 5% of the largest, by symmetry or by chance. Its values are their mean, and its place, neighbours and axis are those of one of them. Only the defect's own atoms, those with the most spin and the most strongly coupled are given, and none that lies nearly as close to the defect's image in the next cell. The values are for one frozen structure, whose spin can be gathered on fewer atoms than ESR finds. A real centre that hops or tunnels between like distortions shows their average, and one on another of the host's sites may differ.", "approximate_point_group": "C1", "shells": [{"nucleus": "¹⁹⁵Pt", "count": 1, "role": "the defect's own and the one with the most spin in HSE06", "place_Å": "0.00 0.00 0.00", "neighbours": "3 O at 2.15 to 2.24 Å and 4 Al at 2.29 to 2.31 Å", "spin_on_each_atom": {"HSE06": 0.222, "DD-PBE0": 0.22, "r²SCAN": 0.213, "PBEsol": 0.221}, "spin_in_its_sphere_in_HSE06": {"s": 0.157, "p": -0.001, "d": 0.006}, "isotropic_a_MHz": {"HSE06": 18721, "DD-PBE0": 19111, "r²SCAN": 18856, "PBEsol": 16852}, "core's_part_of_a_in_HSE06_MHz": 74.7, "axial_b_MHz": {"HSE06": 90.3, "DD-PBE0": 101, "r²SCAN": 88.9, "PBEsol": 55.0}, "principal_values_in_HSE06_MHz": [18902, 18642, 18620], "axis_of_b_in_HSE06": "0.48 0.82 -0.32"}, {"nucleus": "²⁷Al", "count": 1, "place_Å": "-0.50 -0.78 -2.10", "from_the_nearest_atom_with_the_most_spin_Å": 2.29, "neighbours": "5 O at 1.84 to 1.94 Å", "spin_on_each_atom": {"HSE06": 0.071, "DD-PBE0": 0.073, "r²SCAN": 0.073, "PBEsol": 0.064}, "spin_in_its_sphere_in_HSE06": {"s": 0.019, "p": 0.02, "d": 0.008}, "isotropic_a_MHz": {"HSE06": 178, "DD-PBE0": 182, "r²SCAN": 177, "PBEsol": 167}, "axial_b_MHz": {"HSE06": 9.72, "DD-PBE0": 10.1, "r²SCAN": 9.92, "PBEsol": 8.32}, "principal_values_in_HSE06_MHz": [198, 169, 168], "axis_of_b_in_HSE06": "0.44 0.23 0.87", "quadrupole_coupling_eQVzz/h_MHz": {"HSE06": -11.6, "DD-PBE0": -11.7, "r²SCAN": -11.8, "PBEsol": -11.5}, "η_in_HSE06": 0.21}, {"nucleus": "¹⁷O", "count": 1, "place_Å": "1.70 -0.91 -1.13", "from_the_nearest_atom_with_the_most_spin_Å": 2.24, "neighbours": "3 Al at 1.78 to 1.89 Å and 1 Pt at 2.24 Å", "spin_on_each_atom": {"HSE06": 0.108, "DD-PBE0": 0.108, "r²SCAN": 0.109, "PBEsol": 0.106}, "spin_in_its_sphere_in_HSE06": {"s": 0.015, "p": 0.085}, "isotropic_a_MHz": {"HSE06": -133, "DD-PBE0": -137, "r²SCAN": -130, "PBEsol": -120}, "core's_part_of_a_in_HSE06_MHz": 12.8, "axial_b_MHz": {"HSE06": -17.4, "DD-PBE0": -17.5, "r²SCAN": -17.4, "PBEsol": -16.5}, "principal_values_in_HSE06_MHz": [-168, -116, -116], "axis_of_b_in_HSE06": "0.87 -0.36 -0.35", "quadrupole_coupling_eQVzz/h_MHz": {"HSE06": -1.55, "DD-PBE0": -1.54, "r²SCAN": -1.45, "PBEsol": -1.53}, "η_in_HSE06": 0.46}, {"nucleus": "¹⁷O", "count": 1, "place_Å": "0.42 1.07 1.82", "from_the_nearest_atom_with_the_most_spin_Å": 2.15, "neighbours": "3 Al at 1.81 to 1.99 Å and 1 Pt at 2.15 Å", "spin_on_each_atom": {"HSE06": 0.15, "DD-PBE0": 0.152, "r²SCAN": 0.15, "PBEsol": 0.142}, "spin_in_its_sphere_in_HSE06": {"s": 0.013, "p": 0.126}, "isotropic_a_MHz": {"HSE06": -116, "DD-PBE0": -120, "r²SCAN": -116, "PBEsol": -101}, "core's_part_of_a_in_HSE06_MHz": 20.6, "axial_b_MHz": {"HSE06": -25.9, "DD-PBE0": -26.3, "r²SCAN": -25.7, "PBEsol": -23.7}, "principal_values_in_HSE06_MHz": [-167, -89.8, -89.5], "axis_of_b_in_HSE06": "0.10 0.54 0.84", "quadrupole_coupling_eQVzz/h_MHz": {"HSE06": 2.76, "DD-PBE0": 2.76, "r²SCAN": 2.74, "PBEsol": 2.69}, "η_in_HSE06": 0.71}, {"nucleus": "¹⁷O", "count": 1, "place_Å": "-1.48 0.78 -1.48", "from_the_nearest_atom_with_the_most_spin_Å": 2.23, "neighbours": "3 Al at 1.81 to 1.94 Å and 1 Pt at 2.23 Å", "spin_on_each_atom": {"HSE06": 0.141, "DD-PBE0": 0.142, "r²SCAN": 0.142, "PBEsol": 0.136}, "spin_in_its_sphere_in_HSE06": {"s": 0.012, "p": 0.118}, "isotropic_a_MHz": {"HSE06": -104, "DD-PBE0": -108, "r²SCAN": -105, "PBEsol": -91.0}, "core's_part_of_a_in_HSE06_MHz": 19.4, "axial_b_MHz": {"HSE06": -24.3, "DD-PBE0": -24.5, "r²SCAN": -24.1, "PBEsol": -22.3}, "principal_values_in_HSE06_MHz": [-152, -79.7, -79.1], "axis_of_b_in_HSE06": "0.66 -0.34 0.68", "quadrupole_coupling_eQVzz/h_MHz": {"HSE06": 2.2, "DD-PBE0": 2.19, "r²SCAN": 2.2, "PBEsol": 2.19}, "η_in_HSE06": 0.28}, {"nucleus": "²⁷Al", "count": 1, "place_Å": "-0.37 2.19 0.56", "from_the_nearest_atom_with_the_most_spin_Å": 2.29, "neighbours": "4 O at 1.77 to 2.00 Å", "spin_on_each_atom": {"HSE06": 0.049, "DD-PBE0": 0.052, "r²SCAN": 0.048, "PBEsol": 0.04}, "spin_in_its_sphere_in_HSE06": {"s": 0.013, "p": 0.012, "d": 0.004}, "isotropic_a_MHz": {"HSE06": 125, "DD-PBE0": 131, "r²SCAN": 114, "PBEsol": 106}, "axial_b_MHz": {"HSE06": 5.9, "DD-PBE0": 6.33, "r²SCAN": 5.75, "PBEsol": 4.55}, "principal_values_in_HSE06_MHz": [137, 119, 119], "axis_of_b_in_HSE06": "0.01 0.84 0.54", "quadrupole_coupling_eQVzz/h_MHz": {"HSE06": -11.7, "DD-PBE0": -11.8, "r²SCAN": -11.7, "PBEsol": -11.4}, "η_in_HSE06": 0.52}, {"nucleus": "²⁷Al", "count": 1, "place_Å": "2.18 0.73 -0.31", "from_the_nearest_atom_with_the_most_spin_Å": 2.31, "neighbours": "5 O at 1.79 to 2.07 Å", "spin_on_each_atom": {"HSE06": 0.048, "DD-PBE0": 0.051, "r²SCAN": 0.047, "PBEsol": 0.039}, "spin_in_its_sphere_in_HSE06": {"s": 0.012, "p": 0.012, "d": 0.004}, "isotropic_a_MHz": {"HSE06": 113, "DD-PBE0": 118, "r²SCAN": 104, "PBEsol": 97.2}, "axial_b_MHz": {"HSE06": 5.98, "DD-PBE0": 6.37, "r²SCAN": 5.84, "PBEsol": 4.64}, "principal_values_in_HSE06_MHz": [125, 107, 107], "axis_of_b_in_HSE06": "0.84 0.28 -0.46", "quadrupole_coupling_eQVzz/h_MHz": {"HSE06": -11.4, "DD-PBE0": -11.5, "r²SCAN": -11.4, "PBEsol": -11.2}, "η_in_HSE06": 0.57}, {"nucleus": "¹⁷O", "count": 1, "place_Å": "1.22 2.11 -1.13", "from_the_nearest_atom_with_the_most_spin_Å": 2.68, "neighbours": "3 Al at 1.77 to 1.95 Å", "spin_on_each_atom": {"HSE06": 0.021, "DD-PBE0": 0.022, "r²SCAN": 0.019, "PBEsol": 0.018}, "spin_in_its_sphere_in_HSE06": {"s": 0.004, "p": 0.013}, "isotropic_a_MHz": {"HSE06": -38.5, "DD-PBE0": -41.1, "r²SCAN": -33.7, "PBEsol": -31.4}, "core's_part_of_a_in_HSE06_MHz": 1.55, "axial_b_MHz": {"HSE06": -3.0, "DD-PBE0": -3.17, "r²SCAN": -2.76, "PBEsol": -2.47}, "principal_values_in_HSE06_MHz": [-44.5, -35.6, -35.5], "axis_of_b_in_HSE06": "0.42 0.67 -0.61", "quadrupole_coupling_eQVzz/h_MHz": {"HSE06": 1.79, "DD-PBE0": 1.79, "r²SCAN": 1.66, "PBEsol": 1.64}, "η_in_HSE06": 0.73}], "agreement_between_methods": {"about": "Each is against HSE06. The overlap is 1 − Σ|s − s′|/Σ(|s| + |s′|) over all atoms, and is 1 where their spins are the same. The counts and the mean are over the shells above that have a principal value of 5 MHz or more in HSE06, and the mean is of the changes' sizes, in the principal value whose axis lies nearest to that of HSE06's largest.", "DD-PBE0": {"overlap_of_the_atoms'_spins": 0.99, "shells_with_the_same_sign_of_a": "8 of 8", "same_strongest_shell": true, "mean_change_in_the_largest_principal_value_percent": 4}, "r²SCAN": {"overlap_of_the_atoms'_spins": 0.98, "shells_with_the_same_sign_of_a": "8 of 8", "same_strongest_shell": true, "mean_change_in_the_largest_principal_value_percent": 4}, "PBEsol": {"overlap_of_the_atoms'_spins": 0.96, "shells_with_the_same_sign_of_a": "8 of 8", "same_strongest_shell": true, "mean_change_in_the_largest_principal_value_percent": 12}}, "host_crystal": {"space_group": "R-3c", "primitive_cell_Å": ["-4.7596 0.0000 0.0000", "2.3798 -4.1219 0.0000", "-2.3798 1.3740 4.3321"], "supercell_matrix": [[-2, -3, -1], [0, 2, -1], [3, 0, -1]], "nearest_image_Å": 12.7}, "run_times": ["a rough start in PBEsol or PBEsol+U, an HSE06 relaxation, and the couplings in HSE06 and then in the three other methods, in VASP (191 atoms): 3,431 s on 16 vCPUs (AMD EPYC)."]}